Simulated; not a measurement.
{"formula": "La7Mo7O30", "space_group": "R-3", "property": "magnetic ground state among collinear orders", "method": {"name": "r²SCAN+U (U = 2.7 eV on Mo)", "program": "dft", "known_error": "On oxides and halides with a U in our tests, it told rightly whether a magnet has a net moment or is an antiferromagnet in 158 of 184, missed measured ordered moments by 0.3 μB on average, and gave an order to 10 of 11 that really have none."}, "notes": ["The moments are spins alone, and a site's is that within a sphere whose radius is about 0.4 of its atom's shortest bond. That holds only a third to three quarters of a 4d or 5d ion's spin.", "A label such as Mo1 counts that element's sites, in the structure's order.", "The gap in r²SCAN+U may be too narrow, but a U on Mo or W can also open a gap in a crystal that is really a metal."], "caution": "Some of these results are doubtful; see the notes after them.", "values": {"magnetic_order": "ferromagnetic", "kind_of_order_is_decided_in_this_method": false, "net_moment_μB_per_formula_unit": 3.0, "magnetisation_T": 0.06, "site_moments_μB": {"Mo1": 1.67}, "list_of_orders": [{"order": "parallel spins", "energy_meV_per_magnetic_atom": 0}, {"order": "spins opposed in all of the Mo1–Mo1 pairs at 6.87 Å and 1/3 at 10.13 Å", "energy_meV_per_magnetic_atom": 0.1}, {"order": "spins opposed in none of the Mo1–Mo1 pairs at 6.87 Å and 2/3 at 10.13 Å", "energy_meV_per_magnetic_atom": 0.1}, {"order": "spins opposed in all of the Mo1–Mo1 pairs at 6.87 Å and all at 10.13 Å", "energy_meV_per_magnetic_atom": 0.1}]}, "structure": {"cell": {"a": 17.083, "c": 6.872}, "sites": [["La", "3a", 0, 0, 0], ["La", "18f", 0.0136, 0.2168, 0.3296], ["Mo", "3b", 0, 0, 0.5], ["Mo", "18f", 0.0088, 0.1964, 0.8291], ["O", "18f", 0.0373, 0.9279, 0.3048], ["O", "18f", 0.0421, 0.4224, 0.6622], ["O", "18f", 0.0522, 0.5936, 0.9738], ["O", "18f", 0.0558, 0.8832, 0.9595], ["O", "18f", 0.0951, 0.2391, 0.6396]], "relaxed_in": "r²SCAN+U (U = 2.7 eV on Mo)", "starting_structure": "a calculated one from the Materials Project"}, "ground_state": {"method": "r²SCAN+U", "program": "dft", "energy_above_hull_meV_per_atom": 1}, "notes_on_the_results": {"notes": ["By their coarse meshes of k-points, the list's energies can be several meV off.", "The lowest orders that were compared lie within 1 meV per magnetic atom of each other, so in this method the crystal would order only below about 10 K, if at all, unless other pairs of spins couple more strongly.", "The magnetic order is undecided, since the lowest states are too close to rank with confidence. One of them has opposed spins and no net moment, and the values are for another.", "No state is clearly lower than this one, of those found from five collinear starts. The list's distances and energies, per magnetic atom, are from rougher runs with fewer k-points, on the structure relaxed from parallel spins. With the full k-points, and relaxed only where that promised a gain, the best other state lies 0.1 meV per magnetic atom lower. That is so slight that parallel spins are shown by convention. The gap depends on the order: in r²SCAN+U and on the same k-points, another state, with opposed spins and no net moment, has a gap that is 0.07 eV wider. The list leaves out the state without moments, which lies at +2296. The atoms that count as magnetic here are 1/7 of the Mo."]}}